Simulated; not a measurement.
{"formula": "NaTlPb2Cl6", "space_group": "R3", "property": "orbital make-up of the electronic states", "method": {"name": "r²SCAN+rVV10, with Löwdin's projections of the states", "program": "our DFT code", "known_error": "In our tests on 61 crystals, our DFT code and VASP agreed within 0.05 eV on a centre and 1 point on a share nine times in ten, but another choice of orbitals often changes a share by 10 to 60% of itself, and typically moves a centre by 0.1 eV, or by 0.3 for an early metal's d and 0.7 for a metal's p."}, "notes": ["Our DFT code projects the states on free atoms' orbitals, made orthogonal by Löwdin's method, and our own script averages over energy, so counts and shares are approximate.", "A shell's centre is the mean energy of the middle 80% of its filled states, over all its element's atoms, and its marks are the means around their 10% and 90% points. Its count includes its share of the bonds, so a formally empty shell has one too.", "Energies are from the valence-band top, and states are counted down to −17 eV. A shell may have gaps between its marks, so its centre is a mean and needn't be a level. Weight in a distant band can pull a mark far out, and the centre too.", "The shares of the highest filled and the lowest empty state are means over any states that are degenerate with them. Those within 0.3 eV can differ, since a flatter band nearby can outweigh that state.", "The rest of the states lies in shells that aren't named, such as most elements' outer s, or in no orbital, as between the atoms. Most metals' empty p shells aren't projected on, so their neighbours' counts and shares take in part of that weight.", "These states are calculated without spin–orbit coupling, which would split Pb 6p and Tl 6p.", "The remaining notes are on the crystal's structure and ground state.", "Without spin–orbit coupling, the gap in r²SCAN+rVV10 of a halide of Tl or Pb is typically about 10% too narrow.", "With spin–orbit coupling a gap in r²SCAN+rVV10 is usually too narrow, so it needn't be nearer the real one than the gap without."], "structure": {"cell": {"a": 7.502, "c": 18.803}, "sites": [["Na", "3a", 0, 0, 0], ["Tl", "3a", 0, 0, 0.4798], ["Pb", "3a", 0, 0, 0.2081], ["Pb", "3a", 0, 0, 0.697], ["Cl", "9b", 0.0229, 0.3693, 0.2703], ["Cl", "9b", 0.0832, 0.7149, 0.7718]], "relaxed_in": "r²SCAN+rVV10", "starting_structure": "a calculated one from the Alexandria database"}, "values": {"filled_shells": {"Tl 6s": {"electrons_per_atom": 2.0, "centre_eV": -3.14, "lower_mark_eV": -4.4, "upper_mark_eV": -0.5}, "Tl 6p": {"electrons_per_atom": 0.7, "centre_eV": null, "lower_mark_eV": null, "upper_mark_eV": -1.7}, "Pb 6s": {"electrons_per_atom": 2.0, "centre_eV": -6.16, "lower_mark_eV": -8.1, "upper_mark_eV": -0.7}, "Pb 6p": {"electrons_per_atom": 1.2, "centre_eV": null, "lower_mark_eV": null, "upper_mark_eV": -2.0}, "Cl 3p": {"electrons_per_atom": 5.5, "centre_eV": -2.04, "lower_mark_eV": -3.5, "upper_mark_eV": -0.9}}, "shares_within_0.3_eV_of_the_valence_band_top_percent": {"Cl 3p": 70, "Pb 6s": 20, "Tl 6s": 6, "Pb 6p": 2, "the rest": 1}, "shares_within_0.3_eV_of_the_conduction_band_bottom_percent": {"Pb 6p": 66, "Tl 6p": 14, "Cl 3p": 8, "the rest": 12}, "shares_of_the_highest_filled_state_percent": {"Cl 3p": 70, "Pb 6s": 25, "Pb 6p": 3, "Tl 6s": 1, "the rest": 1}, "shares_of_the_lowest_empty_state_percent": {"Pb 6p": 70, "Tl 6p": 9, "Cl 3p": 7, "the rest": 13}}, "ground_state": {"method": "r²SCAN+rVV10", "program": "our DFT code", "energy_above_hull_meV_per_atom": 72, "magnetic_order": "none"}, "notes_on_the_results": {"notes": ["Part of Tl 6p lies far down, among the s bands, which pull its lower mark down to −14.4 eV, and can pull its centre too, which comes out at −4.87 eV, so neither is given as a value.", "Part of Pb 6p lies far down, among the s bands, which pull its lower mark down to −14.3 eV, and can pull its centre too, which comes out at −4.60 eV, so neither is given as a value."]}, "run_times": {"this_property": ["Our DFT code, r²SCAN+rVV10 single point with density of states (10 atoms, 4×4×4 k-mesh, 9×9×9 k-mesh for the density of states): 45 s on 16 vCPUs (Intel Xeon)."]}}